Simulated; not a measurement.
{"material": "Pt(111) on NaCl(110) (rock salt structure)", "family": "metal films on oxides and halides", "design": {"metal": "Pt(111)", "substrate": "NaCl(110)"}, "interface": "Pt(111) on NaCl(110) (rock salt structure)", "metal_structure": "fcc", "model": "A clean film on a clean face, at 0 K. It is strained to a common cell with at least six of its atoms to a layer, and never to a smaller one or a multiple of that, even where the two lattices match, so it usually meets the face at many different sites. The work of adhesion is the work to part them, or twice the metal's surface energy if that is less. The contact angle follows from it by the Young–Dupré equation.", "method": "r²SCAN+rVV10 with PAW at 450 eV, in the DFT code. The learned potential PET-MAD searched for the face's reconstruction and the film's placing, and DFT relaxed the lowest that it found, with the ceramic's lower half held and the film's outer layers rigid. There is no dipole correction. Each material's crystal and surface energy, and an insulator's band edges, were calculated once beforehand, and aren't among this design's timed runs.", "check_against_measurements": {"summary": "The work of adhesion was compared with published wetting, mostly read at second hand (Harding 1970, Ogino 1973, Li 1992, Gladkikh 2015, and others). Nearly all is of liquid drops, whose works were divided by 0.78, the median ratio of the liquids' measured tensions to the calculated surface energies. On 46 pairs, changes were 0.73 J/m² off, against 0.84 for predicting none, but changes of substrate alone were no better than predicting none, and Fe, Co and Ni on silica came out about 1 J/m² too low. So the least change is supported only for a change of metal. A single contact angle, fitted to all pairs, does better, at 0.60. Pairs that reacted in the laboratory were left out, though some are allowed here, such as Ti on MgO. The angle was not scored, and the height and the barrier are unchecked. Three pairs that were found later, on Y₂O₃ and BaTiO₃, were missed by 0.4 to 0.6 J/m², and leave those figures nearly as they are. Only 16 of the listed crystals were compared, so the rest are unchecked, as are films of Sb, Bi and compounds.", "properties": {"work of adhesion": {"bar": "missed, with an error in a change of 0.73 J/m² where at most 0.45 was allowed, and 73% of signs right where 80% were needed", "least_change_taken_as_resolved": "0.8 J/m²"}}, "failed": {"a work of adhesion's change between two substrates": "an error in a change of 0.68 J/m², against a bar of 0.45 and 0.60 for predicting no change"}}, "work_of_adhesion_J_per_m2": 0.66, "work_to_part_J_per_m2": 0.66, "work_to_part_before_sides_relax_J_per_m2": 0.7, "work_to_part_by_PET_MAD_J_per_m2": 0.4, "given_back_as_sides_relax_J_per_m2": {"film": 0.02, "ceramic": 0.02}, "contact_angle_degrees": 133, "metal_surface_energy_J_per_m2": 2.1, "ceramic_surface_energy_mean_of_both_faces_J_per_m2": 0.47, "first_layer_above_highest_ceramic_atom_angstrom": 2.63, "first_layer_to_nearest_ceramic_atom": {"Pt–Na": {"least_angstrom": 2.87, "mean_angstrom": 3.34, "film_atoms": 16, "film_atoms_near_the_least": 7, "near_means_within_angstrom": 0.35}, "Pt–Cl": {"least_angstrom": 2.57, "mean_angstrom": 3.31, "film_atoms": 16, "film_atoms_near_the_least": 3, "near_means_within_angstrom": 0.35}}, "in_the_top_angstrom_of_a_cell_of_the_bare_face": "1 Cl and 1 Na", "area_angstrom2": 109.6, "film_principal_strains": [0.0234, 0.0028], "angle_as_laid_between_film_shortest_in_plane_bond_and_face_shortest_repeat_degrees": 29.5, "k_mesh": [5, 2, 1], "electron_barrier_with_HSE06_edges_eV": 3.36, "ceramic_HSE06_gap_on_its_mesh_eV": 6.65, "barrier_range_over_the_middle_atoms_eV": 0.22, "barrier_definition": "The bulk's HSE06 conduction edge, lined up on the electrostatic potential at the slab's middle atoms, less the slab's r²SCAN+rVV10 Fermi level. The range is the span of those atoms' line-ups. That span is between single sites of a thin, relaxed slab, and isn't the mean's error. In 173 test designs the innermost atoms alone moved the mean by at most about 0.25 eV.", "bulk_HSE06_and_r2SCAN_edges_seconds_on_16_CPUs": 3, "structure_relaxed_by_PET_MAD": {"cell_angstrom": [[0.0, 5.567, 0.0], [-19.683, 0.0, 0.0], [0.0, 0.0, 28.369]], "elements": ["Na", "Na", "Na", "Na", "Na", "Cl", "Cl", "Cl", "Cl", "Cl", "Na", "Na", "Na", "Na", "Na", "Cl", "Cl", "Cl", "Cl", "Cl", "Na", "Na", "Na", "Na", "Na", "Cl", "Cl", "Cl", "Cl", "Cl", "Na", "Na", "Na", "Na", "Na", "Cl", "Cl", "Cl", "Cl", "Cl", "Na", "Na", "Na", "Na", "Na", "Cl", "Cl", "Cl", "Cl", "Cl", "Pt", "Pt", "Pt", "Pt", "Pt", "Pt", "Pt", "Pt", "Pt", "Pt", "Pt", "Pt", "Pt", "Pt", "Pt", "Pt", "Pt", "Pt", "Pt", "Pt", "Pt", "Pt", "Pt", "Pt", "Pt", "Pt", "Pt", "Pt", "Pt", "Pt", "Pt", "Pt", "Pt", "Pt", "Pt", "Pt", "Pt", "Pt", "Pt", "Pt", "Pt", "Pt", "Pt", "Pt", "Pt", "Pt", "Pt", "Pt", "Pt", "Pt", "Pt", "Pt", "Pt", "Pt", "Pt", "Pt", "Pt", "Pt", "Pt", "Pt", "Pt", "Pt", "Pt", "Pt"], "positions_angstrom": [[-13.784, 2.788, 5.679], [-9.847, 2.788, 5.679], [-5.91, 2.788, 5.679], [-1.974, 2.788, 5.679], [-17.72, 2.788, 5.679], [-13.771, 5.567, 5.5], [-9.835, 5.567, 5.5], [-5.898, 5.567, 5.5], [-1.961, 5.567, 5.5], [-17.708, 5.567, 5.5], [-15.737, 0.002, 7.423], [-11.8, 0.002, 7.423], [-7.864, 0.002, 7.423], [-3.927, 0.002, 7.423], [-19.673, 0.002, 7.423], [-15.747, 2.784, 7.505], [-11.81, 2.784, 7.505], [-7.873, 2.784, 7.505], [-3.937, 2.784, 7.505], [-0.0, 2.784, 7.505], [-13.778, 2.784, 9.481], [-9.842, 2.784, 9.481], [-5.905, 2.784, 9.481], [-1.968, 2.784, 9.481], [-17.715, 2.784, 9.481], [-13.778, 0.0, 9.481], [-9.842, 0.0, 9.481], [-5.905, 0.0, 9.481], [-1.968, 0.0, 9.481], [-17.715, 0.0, 9.481], [-15.772, -0.083, 11.478], [-11.78, -0.096, 11.482], [-7.892, 0.017, 11.441], [-3.935, 0.108, 11.5], [0.02, 0.036, 11.442], [-15.746, 2.701, 11.472], [-11.81, 2.688, 11.476], [-7.858, 2.798, 11.445], [-3.935, 2.889, 11.501], [-0.018, 2.818, 11.448], [-13.784, 2.586, 13.359], [-9.827, 2.677, 13.393], [-5.925, 2.939, 13.37], [-1.951, 2.965, 13.378], [-17.729, 2.723, 13.389], [-13.776, 5.333, 13.522], [-9.788, 5.451, 13.403], [-5.975, 5.752, 13.523], [-1.892, 5.781, 13.535], [-17.758, 5.498, 13.393], [-1.443, 6.164, 16.021], [-18.656, 4.784, 16.087], [-6.377, 6.218, 16.014], [-3.913, 4.772, 16.152], [-1.453, 8.951, 16.179], [-18.671, 7.585, 16.143], [-11.292, 6.258, 16.135], [-8.849, 4.833, 16.099], [-6.378, 8.988, 16.169], [-3.923, 7.584, 16.125], [-16.217, 6.226, 16.144], [-13.752, 4.852, 16.021], [-11.3, 9.013, 16.125], [-8.852, 7.62, 16.152], [-16.227, 8.992, 16.13], [-13.757, 7.629, 16.179], [-2.302, 7.558, 18.378], [-19.571, 6.191, 18.345], [-7.202, 7.545, 18.354], [-4.777, 6.179, 18.378], [-2.313, 4.792, 18.398], [-19.507, 8.992, 18.379], [-12.132, 7.6, 18.395], [-9.691, 6.197, 18.404], [-7.251, 4.795, 18.368], [-4.755, 8.964, 18.4], [-17.062, 7.596, 18.399], [-14.618, 6.213, 18.39], [-12.171, 4.821, 18.364], [-9.682, 8.989, 18.39], [-17.074, 4.817, 18.396], [-14.595, 9.023, 18.366], [-3.141, 8.974, 20.603], [-0.68, 7.582, 20.603], [-8.062, 8.974, 20.603], [-5.601, 7.582, 20.603], [-3.141, 6.19, 20.603], [-0.68, 4.798, 20.603], [-12.982, 8.974, 20.603], [-10.522, 7.582, 20.603], [-8.062, 6.19, 20.603], [-5.601, 4.798, 20.603], [-17.903, 8.974, 20.603], [-15.443, 7.582, 20.603], [-12.982, 6.19, 20.603], [-10.522, 4.798, 20.603], [-17.903, 6.19, 20.603], [-15.443, 4.798, 20.603], [-1.5, 6.19, 22.869], [-18.723, 4.798, 22.869], [-6.421, 6.19, 22.869], [-3.961, 4.798, 22.869], [-1.5, 8.974, 22.869], [-18.723, 7.582, 22.869], [-11.342, 6.19, 22.869], [-8.882, 4.798, 22.869], [-6.421, 8.974, 22.869], [-3.961, 7.582, 22.869], [-16.263, 6.19, 22.869], [-13.802, 4.798, 22.869], [-11.342, 8.974, 22.869], [-8.882, 7.582, 22.869], [-16.263, 8.974, 22.869], [-13.802, 7.582, 22.869]]}, "structure_relaxed_by_DFT": {"cell_angstrom": [[0.0, 5.567, 0.0], [-19.683, 0.0, 0.0], [0.0, 0.0, 28.369]], "elements": ["Na", "Na", "Na", "Na", "Na", "Cl", "Cl", "Cl", "Cl", "Cl", "Na", "Na", "Na", "Na", "Na", "Cl", "Cl", "Cl", "Cl", "Cl", "Na", "Na", "Na", "Na", "Na", "Cl", "Cl", "Cl", "Cl", "Cl", "Na", "Na", "Na", "Na", "Na", "Cl", "Cl", "Cl", "Cl", "Cl", "Na", "Na", "Na", "Na", "Na", "Cl", "Cl", "Cl", "Cl", "Cl", "Pt", "Pt", "Pt", "Pt", "Pt", "Pt", "Pt", "Pt", "Pt", "Pt", "Pt", "Pt", "Pt", "Pt", "Pt", "Pt", "Pt", "Pt", "Pt", "Pt", "Pt", "Pt", "Pt", "Pt", "Pt", "Pt", "Pt", "Pt", "Pt", "Pt", "Pt", "Pt", "Pt", "Pt", "Pt", "Pt", "Pt", "Pt", "Pt", "Pt", "Pt", "Pt", "Pt", "Pt", "Pt", "Pt", "Pt", "Pt", "Pt", "Pt", "Pt", "Pt", "Pt", "Pt", "Pt", "Pt", "Pt", "Pt", "Pt", "Pt", "Pt", "Pt", "Pt", "Pt"], "positions_angstrom": [[-13.784, 2.788, 5.679], [-9.847, 2.788, 5.679], [-5.91, 2.788, 5.679], [-1.974, 2.788, 5.679], [-17.72, 2.788, 5.679], [-13.771, 5.567, 5.5], [-9.835, 5.567, 5.5], [-5.898, 5.567, 5.5], [-1.961, 5.567, 5.5], [-17.708, 5.567, 5.5], [-15.737, 0.002, 7.423], [-11.8, 0.002, 7.423], [-7.864, 0.002, 7.423], [-3.927, 0.002, 7.423], [-19.673, 0.002, 7.423], [-15.747, 2.784, 7.505], [-11.81, 2.784, 7.505], [-7.873, 2.784, 7.505], [-3.937, 2.784, 7.505], [-0.0, 2.784, 7.505], [-13.778, 2.784, 9.481], [-9.842, 2.784, 9.481], [-5.905, 2.784, 9.481], [-1.968, 2.784, 9.481], [-17.715, 2.784, 9.481], [-13.778, 0.0, 9.481], [-9.842, 0.0, 9.481], [-5.905, 0.0, 9.481], [-1.968, 0.0, 9.481], [-17.715, 0.0, 9.481], [-15.768, -0.097, 11.47], [-11.79, -0.093, 11.475], [-7.891, 0.032, 11.433], [-3.936, 0.109, 11.506], [0.016, 0.027, 11.435], [-15.74, 2.687, 11.459], [-11.816, 2.691, 11.462], [-7.863, 2.814, 11.447], [-3.937, 2.89, 11.483], [-0.01, 2.809, 11.448], [-13.781, 2.589, 13.339], [-9.847, 2.72, 13.378], [-5.907, 2.933, 13.355], [-1.966, 2.93, 13.359], [-17.705, 2.708, 13.375], [-13.786, 5.312, 13.462], [-9.792, 5.483, 13.348], [-6.0, 5.764, 13.456], [-1.88, 5.76, 13.451], [-17.76, 5.468, 13.345], [-1.49, 6.159, 15.994], [-18.678, 4.801, 16.061], [-6.39, 6.192, 15.989], [-3.935, 4.769, 16.126], [-1.458, 8.95, 16.158], [-18.7, 7.596, 16.124], [-11.312, 6.237, 16.11], [-8.881, 4.824, 16.063], [-6.403, 8.976, 16.151], [-3.935, 7.584, 16.101], [-16.244, 6.226, 16.113], [-13.776, 4.856, 15.992], [-11.322, 8.998, 16.102], [-8.848, 7.614, 16.128], [-16.227, 8.989, 16.108], [-13.771, 7.63, 16.162], [-2.302, 7.558, 18.34], [-19.561, 6.191, 18.314], [-7.206, 7.548, 18.328], [-4.786, 6.182, 18.332], [-2.309, 4.805, 18.351], [-19.511, 8.995, 18.352], [-12.134, 7.596, 18.36], [-9.692, 6.195, 18.354], [-7.244, 4.806, 18.332], [-4.76, 8.967, 18.36], [-17.066, 7.594, 18.356], [-14.611, 6.2, 18.346], [-12.174, 4.817, 18.324], [-9.685, 8.992, 18.348], [-17.08, 4.815, 18.348], [-14.598, 9.02, 18.339], [-3.135, 8.978, 20.544], [-0.674, 7.587, 20.544], [-8.055, 8.978, 20.544], [-5.595, 7.587, 20.544], [-3.135, 6.195, 20.544], [-0.674, 4.803, 20.544], [-12.976, 8.978, 20.544], [-10.516, 7.587, 20.544], [-8.055, 6.195, 20.544], [-5.595, 4.803, 20.544], [-17.897, 8.978, 20.544], [-15.436, 7.587, 20.544], [-12.976, 6.195, 20.544], [-10.516, 4.803, 20.544], [-17.897, 6.195, 20.544], [-15.436, 4.803, 20.544], [-1.494, 6.195, 22.81], [-18.717, 4.803, 22.81], [-6.415, 6.195, 22.81], [-3.955, 4.803, 22.81], [-1.494, 8.978, 22.81], [-18.717, 7.587, 22.81], [-11.336, 6.195, 22.81], [-8.875, 4.803, 22.81], [-6.415, 8.978, 22.81], [-3.955, 7.587, 22.81], [-16.257, 6.195, 22.81], [-13.796, 4.803, 22.81], [-11.336, 8.978, 22.81], [-8.875, 7.587, 22.81], [-16.257, 8.978, 22.81], [-13.796, 7.587, 22.81]]}, "run_times": ["search of a film's placings with PET-MAD (114 atoms): 47 s on 16 vCPUs (AMD EPYC).", "r²SCAN+rVV10 relaxation of a slab, 5 runs (50 to 114 atoms): 74 to 849 s each on 16 vCPUs (Intel Xeon).", "r²SCAN+rVV10 levels of a slab (114 atoms): 319 s on 16 vCPUs (Intel Xeon)."]}